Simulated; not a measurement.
{"material": "amorphous SiO₂/largely crystalline HfO₂ with an oxide layer of 75% Pb and 25% V", "family": "dipole layers between amorphous silica and largely crystalline hafnia", "design": {"dopant": "Pb", "codopant": "V", "share": 25}, "added_cations_1e14_per_cm2": {"Pb": 5.44, "V": 1.81}, "method": "Learned potentials made this structure. NEP89 quenched the two films, and PET-MAD relaxed them, and then, with every mass set to 25 u, melted the middle of the stack at 5000 K, held it at 3200 K for 4.5 ps, cooled it to 1400 K in 9 ps and then to 100 K, and relaxed it. r²SCAN at 500 eV (PAW, Γ point, dipole correction) then relaxed it for up to 12 steps, towards 0.12 eV/Å. Atoms tagged 0 stayed where the potentials put them, and those tagged 2 moved as one body. The undoped stacks' and crystalline oxides' values were calculated beforehand in the DFT code, with the same PAW files. A threshold shift is the vacuum step of a blank, which is the same stack with a layer of HfO₂, less this stack's.", "check_against_measurements": "This method missed its check: for six elements, differences between mean shifts were 0.32 V off, where 0.25 was allowed and predicting no change gives 0.44. That supports a large change's direction, and not its size. The other quantities are unchecked. No measured shift was compared for Pb. No measured shift was compared for V.", "limits": "There is no silicon channel, gate metal or fixed charge, and the layer was put at the interface by hand. The potentials have no explicit long-range electrostatics. PET-MAD's energies favour large dipoles more than r²SCAN's do, so it probably exaggerates differences between layers. The slab's free faces can set its gap. The melt's height is fixed by an assumed volume for each oxide, which the added thickness mostly repeats.", "note": "This is one small glass. Its step scatters from glass to glass by 0.6 to 1.2 V, depending on the layer, so only the mean of many is a prediction. A state's shares are as the DFT code divides it among the atoms, and another division would give other shares.", "zero_of_the_shifts": "The blank only adds HfO₂ to HfO₂, which should shift nothing, yet its vacuum step lies 0.26 ± 0.05 V from that of the stack with no layer, for an unknown cause. So the zero of these shifts is unsure by about that much, and those from the blank were mostly more negative than the measured ones.", "threshold_shift_of_all_cells_V": {"mean": -0.784, "standard_error": 0.07, "cells": 127, "mean_from_the_stack_with_no_layer": -0.523}, "r2SCAN": {"vacuum_step_hafnia_less_silica_eV": -0.383, "slab_gap_eV": 2.418, "highest_filled_state_shares": {"Si": 0.0, "O": 0.75, "Hf": 0.06, "Pb": 0.19, "V": 0.0}, "lowest_empty_state_shares": {"Si": 0.02, "O": 0.26, "Hf": 0.01, "Pb": 0.0, "V": 0.7}, "threshold_shift_V": -1.311, "largest_force_left_eV_per_angstrom": 0.056, "dopants": {"Pb": {"effective_coordination_number": 3.8, "oxygen_bond_angstrom": 2.419, "share_of_its_oxygens_on_Si": 0.73, "share_of_its_oxygens_on_Hf": 0.41}, "V": {"effective_coordination_number": 3.67, "oxygen_bond_angstrom": 1.697, "share_of_its_oxygens_on_Si": 0.38, "share_of_its_oxygens_on_Hf": 0.38}}, "Si_O_Si_bridges": 38, "oxygens_on_one_Si": 20, "O_O_bonds": 0}, "structure_from_the_learned_potentials": {"cell_angstrom": [10.5, 10.5, 30.0], "elements": "Si O O O O O Si O O O O O Si Si O Si O O O Si O O O Si O Si Si Si O O Si Si O Si Si Si O O O Si Si O Si O O Si O O O O O Si O Si O O O O Si O Si O Si O O O O O O O O O O O O O O O Hf Hf O O O O O Hf Hf Hf Hf O O O O O O O Hf O Hf Hf O Hf O Hf Hf O O O O O Hf O O O O O O Hf O O O Hf O O Hf Hf O Hf O O Hf O Hf Hf O Hf O O O O O O Hf Hf O Pb Pb V O O Pb V O O O Pb O O O Pb Pb O O", "tags": "1101111100111111100001001000011101100010000010000010101010100010111001111112221212212121112122112122222122211121121221121211111222122122111222111111111111111111111", "positions_angstrom": [[10.437, 2.051, 11.843], [7.252, 9.145, 17.386], [5.498, 1.942, 7.871], [3.566, 7.857, 10.078], [7.999, 5.204, 12.999], [2.151, 5.673, 10.646], [2.534, 6.773, 9.536], [6.863, 7.603, 13.648], [8.62, 5.064, 6.771], [3.021, 6.167, 8.077], [1.295, 2.893, 12.138], [8.83, 3.744, 15.061], [1.505, 10.296, 12.89], [9.109, 4.147, 13.548], [6.166, 8.702, 20.727], [6.698, 6.181, 12.883], [1.396, 8.703, 12.672], [2.45, 4.68, 5.868], [6.457, 4.384, 8.1], [3.416, 8.642, 6.332], [3.221, 0.674, 7.511], [8.134, 6.112, 9.334], [1.993, 8.897, 7.128], [6.089, 3.212, 7.049], [6.43, 6.471, 11.302], [8.752, 9.887, 7.393], [2.376, 6.126, 6.562], [6.188, 8.374, 7.883], [5.011, 3.895, 6.045], [3.901, 1.536, 9.973], [1.332, 5.184, 18.114], [4.166, 1.052, 11.557], [9.232, 0.253, 6.094], [7.436, 7.286, 10.279], [6.783, 0.042, 16.56], [0.744, 7.982, 7.655], [3.233, 3.182, 7.864], [9.786, 8.64, 7.566], [1.053, 7.552, 9.206], [7.53, 5.58, 7.887], [8.826, 3.444, 6.672], [0.48, 1.343, 7.711], [0.002, 1.269, 6.152], [3.533, 9.895, 5.302], [2.765, 0.252, 11.945], [3.462, 3.5, 6.264], [7.404, 2.807, 6.201], [4.726, 8.61, 7.265], [8.807, 0.345, 8.712], [3.287, 2.171, 5.358], [5.289, 5.453, 13.305], [3.953, 1.818, 8.413], [0.133, 4.832, 13.427], [2.821, 0.724, 5.905], [3.619, 5.45, 21.026], [9.991, 2.781, 5.745], [4.417, 2.411, 12.328], [9.069, 2.975, 8.214], [3.938, 5.406, 14.291], [6.768, 6.92, 7.465], [9.789, 1.638, 8.772], [0.836, 6.633, 6.724], [1.467, 3.84, 13.456], [7.237, 9.408, 7.219], [5.297, 10.396, 11.743], [10.259, 1.926, 10.261], [7.437, 1.393, 17.092], [3.229, 7.18, 5.651], [1.272, 0.677, 5.391], [8.506, 8.111, 11.14], [9.189, 2.827, 12.557], [6.439, 8.334, 9.49], [8.95, 5.254, 21.016], [5.389, 6.932, 16.227], [9.007, 3.734, 18.709], [10.068, 5.379, 24.649], [2.011, 5.384, 24.688], [7.579, 3.636, 22.88], [2.717, 2.361, 18.83], [0.863, 0.129, 24.269], [1.529, 3.612, 17.849], [10.106, 3.628, 22.692], [2.012, 8.878, 24.688], [7.078, 9.905, 15.064], [4.813, 5.39, 24.63], [4.745, 5.366, 17.32], [3.444, 8.883, 23.154], [10.211, 3.6, 20.509], [4.91, 3.875, 20.65], [3.589, 8.826, 21.086], [4.814, 1.89, 24.632], [2.641, 9.16, 16.807], [10.105, 7.13, 22.692], [4.854, 7.135, 22.672], [1.308, 2.47, 20.232], [8.924, 2.106, 20.911], [8.696, 5.386, 23.176], [2.686, 6.011, 17.639], [8.696, 1.886, 23.176], [0.864, 7.131, 24.271], [7.581, 7.138, 22.881], [6.104, 0.138, 24.264], [4.813, 8.888, 24.628], [8.798, 4.815, 16.72], [0.865, 3.63, 24.271], [2.325, 0.13, 22.87], [4.853, 3.634, 22.675], [8.996, 0.115, 19.081], [6.921, 4.816, 17.467], [5.561, 6.304, 18.931], [6.106, 3.637, 24.263], [0.734, 5.371, 19.66], [2.75, 1.452, 16.914], [7.253, 5.388, 24.693], [6.632, 3.304, 19.809], [2.328, 3.634, 22.873], [10.068, 8.887, 24.648], [7.706, 9.11, 19.478], [0.149, 1.141, 16.41], [2.015, 1.88, 24.688], [6.462, 0.451, 19.596], [6.106, 7.138, 24.26], [6.195, 5.508, 21.109], [0.776, 8.208, 19.573], [4.79, 7.157, 20.587], [6.996, 7.824, 15.743], [4.029, 1.957, 20.904], [3.445, 1.883, 23.156], [7.256, 1.89, 24.698], [7.578, 0.14, 22.882], [7.376, 5.271, 19.52], [7.253, 8.889, 24.694], [3.444, 5.385, 23.156], [4.768, 10.418, 20.555], [2.325, 7.133, 22.869], [8.696, 8.889, 23.174], [8.985, 8.786, 21.055], [8.425, 6.545, 15.85], [3.224, 6.821, 14.457], [4.852, 0.136, 22.675], [10.073, 1.88, 24.644], [10.104, 0.127, 22.689], [10.058, 7.082, 20.456], [7.896, 1.834, 19.056], [8.398, 7.089, 19.166], [4.135, 4.277, 11.149], [0.461, 10.328, 20.328], [3.852, 9.857, 17.672], [2.882, 4.599, 13.25], [3.322, 0.363, 19.091], [1.551, 7.433, 15.858], [1.535, 1.441, 15.708], [4.234, 4.509, 15.569], [1.406, 3.001, 14.808], [4.143, 3.762, 18.714], [3.914, 8.326, 12.174], [4.556, 8.732, 18.666], [5.147, 0.058, 16.684], [0.113, 0.553, 12.44], [0.146, 7.057, 11.593], [7.377, 9.946, 12.665], [1.833, 0.207, 14.421], [0.117, 5.635, 17.12]]}, "structure_after_r2SCAN": {"cell_angstrom": [10.5, 10.5, 30.0], "elements": "Si O O O O O Si O O O O O Si Si O Si O O O Si O O O Si O Si Si Si O O Si Si O Si Si Si O O O Si Si O Si O O Si O O O O O Si O Si O O O O Si O Si O Si O O O O O O O O O O O O O O O Hf Hf O O O O O Hf Hf Hf Hf O O O O O O O Hf O Hf Hf O Hf O Hf Hf O O O O O Hf O O O O O O Hf O O O Hf O O Hf Hf O Hf O O Hf O Hf Hf O Hf O O O O O O Hf Hf O Pb Pb V O O Pb V O O O Pb O O O Pb Pb O O", "tags": "1101111100111111100001001000011101100010000010000010101010100010111001111112221212212121112122112122222122211121121221121211111222122122111222111111111111111111111", "positions_angstrom": [[10.44, 2.054, 11.838], [7.376, 9.158, 17.36], [5.498, 1.942, 7.871], [3.58, 7.911, 10.028], [8.012, 5.201, 12.986], [2.207, 5.72, 10.67], [2.554, 6.802, 9.531], [6.884, 7.596, 13.634], [8.62, 5.064, 6.771], [3.021, 6.167, 8.077], [1.298, 2.903, 12.108], [8.843, 3.729, 15.051], [1.463, 10.25, 12.858], [9.121, 4.144, 13.543], [6.306, 8.725, 20.721], [6.706, 6.177, 12.871], [1.329, 8.667, 12.596], [2.45, 4.68, 5.868], [6.457, 4.384, 8.1], [3.416, 8.642, 6.332], [3.221, 0.674, 7.511], [8.142, 6.099, 9.329], [1.993, 8.897, 7.128], [6.089, 3.212, 7.049], [6.445, 6.467, 11.29], [8.752, 9.887, 7.393], [2.376, 6.126, 6.562], [6.188, 8.374, 7.883], [5.011, 3.895, 6.045], [3.902, 1.515, 9.966], [1.438, 5.181, 18.08], [4.123, 1.016, 11.558], [9.232, 0.253, 6.094], [7.454, 7.281, 10.274], [6.921, 0.056, 16.534], [0.744, 7.982, 7.655], [3.233, 3.182, 7.864], [9.786, 8.64, 7.566], [1.06, 7.547, 9.199], [7.53, 5.58, 7.887], [8.826, 3.444, 6.672], [0.48, 1.343, 7.711], [0.002, 1.269, 6.152], [3.533, 9.895, 5.302], [2.708, 0.226, 11.903], [3.462, 3.5, 6.264], [7.404, 2.807, 6.201], [4.726, 8.61, 7.265], [8.807, 0.345, 8.712], [3.287, 2.171, 5.358], [5.293, 5.445, 13.272], [3.953, 1.818, 8.413], [0.152, 4.813, 13.44], [2.821, 0.724, 5.905], [3.757, 5.475, 21.015], [9.991, 2.781, 5.745], [4.358, 2.372, 12.341], [9.069, 2.975, 8.214], [3.963, 5.392, 14.297], [6.768, 6.92, 7.465], [9.789, 1.638, 8.772], [0.836, 6.633, 6.724], [1.483, 3.813, 13.452], [7.237, 9.408, 7.219], [5.246, 10.358, 11.756], [10.261, 1.924, 10.257], [7.567, 1.406, 17.077], [3.229, 7.18, 5.651], [1.272, 0.677, 5.391], [8.533, 8.092, 11.128], [9.191, 2.842, 12.532], [6.459, 8.332, 9.486], [9.08, 5.278, 21.004], [5.512, 6.928, 16.219], [9.128, 3.754, 18.689], [10.219, 5.402, 24.641], [2.162, 5.408, 24.68], [7.73, 3.66, 22.872], [2.83, 2.365, 18.794], [1.014, 0.152, 24.261], [1.668, 3.618, 17.791], [10.256, 3.652, 22.684], [2.163, 8.901, 24.68], [7.215, 9.915, 15.034], [4.964, 5.414, 24.622], [4.872, 5.355, 17.313], [3.594, 8.906, 23.146], [10.336, 3.624, 20.514], [5.032, 3.891, 20.636], [3.733, 8.86, 21.062], [4.965, 1.913, 24.624], [2.829, 9.114, 16.771], [10.256, 7.154, 22.684], [5.005, 7.158, 22.664], [1.421, 2.482, 20.181], [9.068, 2.122, 20.886], [8.847, 5.41, 23.168], [2.783, 6.022, 17.605], [8.847, 1.91, 23.168], [1.014, 7.154, 24.263], [7.732, 7.162, 22.873], [6.255, 0.162, 24.256], [4.964, 8.911, 24.62], [8.886, 4.808, 16.704], [1.016, 3.653, 24.263], [2.476, 0.154, 22.862], [5.004, 3.657, 22.667], [9.124, 0.124, 19.063], [7.02, 4.818, 17.46], [5.646, 6.28, 18.936], [6.257, 3.661, 24.255], [0.856, 5.37, 19.626], [2.754, 1.406, 16.886], [7.404, 5.411, 24.685], [6.761, 3.326, 19.806], [2.479, 3.657, 22.865], [10.219, 8.91, 24.64], [7.837, 9.124, 19.466], [0.153, 1.088, 16.358], [2.166, 1.903, 24.68], [6.599, 0.472, 19.582], [6.257, 7.161, 24.252], [6.335, 5.53, 21.105], [0.901, 8.211, 19.553], [4.925, 7.18, 20.59], [7.103, 7.829, 15.728], [4.154, 1.977, 20.89], [3.596, 1.906, 23.148], [7.407, 1.913, 24.69], [7.728, 0.163, 22.874], [7.5, 5.295, 19.521], [7.404, 8.913, 24.686], [3.595, 5.409, 23.148], [4.911, 10.444, 20.554], [2.476, 7.157, 22.861], [8.846, 8.912, 23.166], [9.119, 8.804, 21.036], [8.522, 6.54, 15.814], [3.265, 6.812, 14.461], [5.003, 0.16, 22.667], [10.224, 1.903, 24.636], [10.255, 0.15, 22.681], [10.186, 7.1, 20.447], [8.024, 1.847, 19.051], [8.529, 7.107, 19.14], [4.143, 4.247, 11.173], [0.579, 10.34, 20.324], [4.015, 9.848, 17.644], [2.891, 4.584, 13.269], [3.508, 0.384, 19.042], [1.624, 7.444, 15.9], [1.554, 1.365, 15.677], [4.31, 4.501, 15.561], [1.434, 2.918, 14.766], [4.263, 3.757, 18.692], [3.896, 8.31, 12.149], [4.742, 8.746, 18.637], [5.28, 0.091, 16.649], [0.089, 0.558, 12.444], [0.139, 6.988, 11.589], [7.377, 9.926, 12.648], [1.821, 0.11, 14.396], [0.213, 5.623, 17.092]]}, "run_times": ["melt and quench of 2 cells with the learned potential PET-MAD, 64 runs (163 atoms): 3,244 to 5,828 s each on 4 vCPUs (AMD EPYC, Intel Xeon).", "r²SCAN relaxation, 127 runs (163 atoms): 108 to 819 s each on 16 vCPUs (AMD EPYC, Intel Xeon).", "HSE06 single point, 4 runs (163 atoms): 756 to 891 s each on 16 vCPUs (AMD EPYC)."]}